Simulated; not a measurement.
{"formula": "AgPuTeSe", "space_group": "C2/m", "property": "effective masses", "method": {"name": "r²SCAN+rVV10 without spin–orbit coupling or phonons, as the bare bands' conductivity masses, averaged over each edge's carriers at 300 K", "program": "The DFT code and BoltzTraP2 26.3.1", "known_error": "We have no test on magnets or on bands as narrow as its electrons', whose masses depend strongly on the functional, and whose real carriers often hop as small polarons."}, "notes": ["A carrier's mass is the harmonic mean over directions.", "The distance to the next band is the least at one k-point, among the states within 0.1 eV of the edge.", "The moments are held in their order, which a real crystal may have lost at 300 K. Another order, even of nearly the same energy, can halve or double a heavy mass.", "Values are capped at 50 mₑ. A heavier mass is only rough, and the interpolation's noise can make it far too light.", "In reality an actinide's 5f bands are much changed by spin–orbit coupling and by correlation, which are left out, so the figures for any edge that is made of them are only a rough guide.", "The remaining notes are on the crystal's structure and ground state.", "A partly filled 5f shell has several states in r²SCAN, and a calculation can end in one that is up to 0.1 eV per atom above the lowest, with another gap and another ranking of the magnetic orders. An order of the 5f electrons can distort a crystal far more here than it really does: in our tests it strained a cubic one by 3.5%.", "r²SCAN puts the filled 5f levels of plutonium too high and the empty ones too low, so the real gap may be much wider than r²SCAN's.", "r²SCAN+rVV10 can choose the wrong magnetic order, or give one to a crystal that really has none."], "caution": "Some of these results are doubtful; see the notes after them.", "values": {"electron_mass_mₑ": 15, "electron_masses_by_direction_mₑ": {"along a": 6.2, "along b": 23, "normal to the ab plane": "over 50"}, "electron_density_of_states_mass_mₑ": 7.7, "effective_density_of_conduction_states_at_300_K_per_cm3": 5.3e+20, "distance_to_the_next_conduction_band_of_its_spin_eV": 0.02, "hole_mass_mₑ": 1.5, "hole_masses_by_direction_mₑ": {"along b": 0.67, "along a": 2.1, "normal to the ab plane": "over 50"}, "hole_density_of_states_mass_mₑ": 1.9, "effective_density_of_valence_states_at_300_K_per_cm3": 6.4e+19, "distance_to_the_next_valence_band_of_its_spin_eV": 0.01}, "structure": {"cell": {"a": 8.036, "b": 4.737, "c": 11.727, "beta": 99.95}, "sites": [["Ag", "4i", 0.2386, 0, 0.0783], ["Pu", "4i", 0.3774, 0, 0.6694], ["Te", "4i", 0.0841, 0, 0.8369], ["Se", "4i", 0.3061, 0, 0.41]], "relaxed_in": "r²SCAN+rVV10", "starting_structure": "a calculated one from the Alexandria database"}, "ground_state": {"method": "r²SCAN+rVV10", "program": "dft", "energy_above_hull_meV_per_atom": 54, "magnetic_order": "antiferromagnetic", "kind_of_order_is_decided_in_this_method": false}, "notes_on_the_results": {"notes": ["Electrons: 6.25 mₑ along a, 23.1 along b and 10000 normal to the ab plane, with a harmonic mean of 14.8. Their density-of-states mass, with all bands and valleys, is 7.66 mₑ. At the edge's own wavevector, the next band of its spin lies 0.12 eV higher. Among the states within 0.1 eV of the edge, that vertical distance falls to about 0.02 eV.", "Holes: 0.67 mₑ along b, 2.07 along a and 100 normal to the ab plane, with a harmonic mean of 1.52. Their density-of-states mass, with all bands and valleys, is 1.87 mₑ. At the edge's own wavevector, the next band of its spin lies 0.09 eV lower. Among the states within 0.1 eV of the edge, that vertical distance falls to about 0.01 eV.", "The gap of these bands, 0.32 eV, is well under HSE06's, 1.68, so their edges may be other states than the real ones, or have other shapes.", "The magnetic cell is twice as large as the crystal's primitive cell. That folds the bands, so the next band can be the same one, brought from another wavevector.", "The remaining notes are on the crystal's structure and ground state.", "The crystal's relaxation began in space group R-3m with 8 atoms in the primitive cell, and didn't keep that symmetry.", "The ground state's moments on plutonium are the spins alone, without the orbital moments that spin–orbit coupling brings. The real moments on plutonium, and their order, may be quite different, or they may vanish.", "The magnetic order is undecided, since the lowest states are too close to rank with confidence.", "The ground state's band edges weren't searched for again with spin–orbit coupling, so its gap with that may be too wide."]}, "run_times": {"this_property": ["r²SCAN+rVV10 single point with band energies, 7 runs (16 atoms, 96 k-points, spin-polarised): from 46 s (bands at 46 k-points) to 40 min (bands at 320 k-points) on 16 vCPUs, summing to 59 min.", "BoltzTraP2, band interpolation and Boltzmann transport (16 atoms, 14 bands, 605 irreducible k-points): 23 s on 4 vCPUs (AMD EPYC).", "Together these used 16 vCPU-hours."]}}